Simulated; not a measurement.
{"formula": "Zr2Pd", "space_group": "I4/mmm", "property": "electric field gradients and quadrupole couplings", "method": {"name": "r²SCAN", "program": "our DFT code", "known_error": "In our tests on 74 crystals, 83 quadrupole couplings of various elements lay typically 10% from the measured ones, and within 25% four times in five, though small ones can be far off."}, "notes": ["The gradients are for atoms at rest. Vzz is the tensor's principal value of largest size. A coupling is the size of eQVzz/h, for the isotope's tabulated quadrupole moment Q (Stone, IAEA, INDC(NDS)-0833, 2021)."], "caution": "The crystal's structure or ground state is in some doubt; see the notes after the results.", "structure": {"cell": {"a": 3.333, "c": 10.811}, "sites": [["Zr", "4e", 0, 0, 0.3436], ["Pd", "2a", 0, 0, 0]], "relaxed_in": "r²SCAN", "starting_structure": "a measured one from the Crystallography Open Database"}, "values": {"sites": {"Zr": {"Vzz_1e21_V_per_m2": 3.58, "asymmetry": 0.0, "Vzz_axis": "along c", "isotope": "91Zr", "quadrupole_coupling_size_MHz": 15.2, "highest_NQR_line_MHz": 4.56}, "Pd": {"Vzz_1e21_V_per_m2": null}}}, "ground_state": {"method": "r²SCAN", "program": "our DFT code", "energy_above_hull_meV_per_atom": 0, "magnetic_order": "none"}, "notes_on_the_results": {"notes": ["In 10²¹ V/m², Vzz comes out as −6.55 (asymmetry 0.00) at Pd. That isn't given as a value, since it's what is left of large parts that cancel, on which our codes have disagreed.", "The remaining notes are on the crystal's structure and ground state.", "Only estimates put some other structures of this formula higher, so one may still be lower. They rest partly on a stored DFT result in VASP's r²SCAN, shifted by a fit to the scale of our DFT code's r²SCAN, and partly on a structure that a learned potential relaxed, and DFT didn't."]}, "run_times": {"this_property": ["Our DFT code, r²SCAN single point with electric field gradients (3 atoms, 18,432 k-points): 17 s on 16 vCPUs (AMD EPYC).", "Our DFT code, r²SCAN single point with electric field gradients (3 atoms, 6,561 k-points): 11 s on 4 vCPUs (Intel Xeon).", "Together these used 5.3 vCPU-minutes."]}}